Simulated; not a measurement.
{"formula": "Zn3Ta14S24", "space_group": "P1", "property": "electric field gradients and quadrupole couplings", "method": {"name": "r²SCAN", "program": "dft", "known_error": "In our tests on 74 crystals, 83 quadrupole couplings of various elements lay typically 10% from the measured ones, and within 25% four times in five, though small ones can be far off."}, "notes": ["The gradients are for atoms at rest. Vzz is the tensor's principal value of largest size. A coupling is the size of eQVzz/h, for the isotope's tabulated quadrupole moment Q (Stone, IAEA, INDC(NDS)-0833, 2021). A site's number counts its element's sites in the structure's order.", "Spin–orbit coupling is left out, which can move the gradients at and beside Ta. In our tests it moved some heavy elements' by next to nothing, and Bi's in Bi₂Se₃ by over half."], "caution": "Some of these results are doubtful; see the notes after them.", "structure": {"cell": {"a": 6.67, "b": 8.801, "c": 13.108, "alpha": 92.09, "beta": 97.8, "gamma": 101.48}, "sites": [["Zn", "1a", 0, 0, 0], ["Zn", "1a", 0.1808, 0.6464, 0.0014], ["Zn", "1a", 0.5901, 0.4174, 0.933], ["Ta", "1a", 0.0283, 0.3955, 0.715], ["Ta", "1a", 0.0736, 0.0046, 0.2247], ["Ta", "1a", 0.2016, 0.064, 0.7119], ["Ta", "1a", 0.2342, 0.6767, 0.2298], ["Ta", "1a", 0.3631, 0.7298, 0.7074], ["Ta", "1a", 0.396, 0.34, 0.2249], ["Ta", "1a", 0.52, 0.4019, 0.7114], ["Ta", "1a", 0.5627, 0.0075, 0.2218], ["Ta", "1a", 0.6564, 0.0593, 0.4698], ["Ta", "1a", 0.6913, 0.0632, 0.7145], ["Ta", "1a", 0.7365, 0.678, 0.2277], ["Ta", "1a", 0.8528, 0.724, 0.7087], ["Ta", "1a", 0.8974, 0.3422, 0.2227], ["Ta", "1a", 0.9387, 0.3454, 0.4691], ["S", "1a", 0.0419, 0.6004, 0.5884], ["S", "1a", 0.0492, 0.799, 0.347], ["S", "1a", 0.1189, 0.6334, 0.8292], ["S", "1a", 0.1406, 0.4363, 0.1037], ["S", "1a", 0.2078, 0.4617, 0.3486], ["S", "1a", 0.212, 0.2709, 0.591], ["S", "1a", 0.2761, 0.2923, 0.8367], ["S", "1a", 0.317, 0.1119, 0.1], ["S", "1a", 0.3813, 0.1334, 0.346], ["S", "1a", 0.3858, 0.9435, 0.5867], ["S", "1a", 0.4508, 0.9606, 0.8321], ["S", "1a", 0.483, 0.7747, 0.1037], ["S", "1a", 0.5435, 0.6053, 0.5878], ["S", "1a", 0.5509, 0.8034, 0.349], ["S", "1a", 0.6172, 0.6398, 0.8346], ["S", "1a", 0.6407, 0.4435, 0.1063], ["S", "1a", 0.7053, 0.2799, 0.595], ["S", "1a", 0.7079, 0.4637, 0.3459], ["S", "1a", 0.7879, 0.2958, 0.8365], ["S", "1a", 0.8036, 0.1101, 0.1015], ["S", "1a", 0.885, 0.9415, 0.5921], ["S", "1a", 0.8869, 0.1257, 0.3419], ["S", "1a", 0.9517, 0.9611, 0.8288], ["S", "1a", 0.9703, 0.7687, 0.1005]], "relaxed_in": "r²SCAN", "starting_structure": "a guess, made by putting other elements into another crystal's structure, and relaxing or resizing it with learned potentials"}, "values": {"sites": {"Zn1": {"Vzz_1e21_V_per_m2": -7.84, "asymmetry": 0.6, "Vzz_axis": "towards a neighbouring S", "isotope": "67Zn", "quadrupole_coupling_size_MHz": 23.1, "highest_NQR_line_MHz": 6.54}, "Zn2": {"Vzz_1e21_V_per_m2": -7.29, "asymmetry": 0.49, "Vzz_axis": "towards a neighbouring S", "isotope": "67Zn", "quadrupole_coupling_size_MHz": 21.5, "highest_NQR_line_MHz": 6.19}, "Zn3": {"Vzz_1e21_V_per_m2": -6.51, "asymmetry": 0.22, "Vzz_axis": "towards a neighbouring S", "isotope": "67Zn", "quadrupole_coupling_size_MHz": 19.2, "highest_NQR_line_MHz": 5.71}, "Ta1": {"Vzz_1e21_V_per_m2": -7.18, "asymmetry": 0.84, "isotope": "181Ta", "quadrupole_coupling_size_MHz": 550, "highest_NQR_line_MHz": 109}, "Ta2": {"Vzz_1e21_V_per_m2": -7.74, "asymmetry": 0.22, "isotope": "181Ta", "quadrupole_coupling_size_MHz": 593, "highest_NQR_line_MHz": 127}, "Ta3": {"Vzz_1e21_V_per_m2": -14.5, "asymmetry": 0.12, "isotope": "181Ta", "quadrupole_coupling_size_MHz": 1110, "highest_NQR_line_MHz": 237}, "Ta4": {"Vzz_1e21_V_per_m2": -10.1, "asymmetry": 0.81, "isotope": "181Ta", "quadrupole_coupling_size_MHz": 776, "highest_NQR_line_MHz": 154}, "Ta5": {"Vzz_1e21_V_per_m2": -14.1, "asymmetry": 0.3, "isotope": "181Ta", "quadrupole_coupling_size_MHz": 1078, "highest_NQR_line_MHz": 229}, "Ta6": {"Vzz_1e21_V_per_m2": -11.4, "asymmetry": 0.13, "isotope": "181Ta", "quadrupole_coupling_size_MHz": 874, "highest_NQR_line_MHz": 187}, "Ta7": {"Vzz_1e21_V_per_m2": -5.66, "asymmetry": 0.68, "isotope": "181Ta", "quadrupole_coupling_size_MHz": 434, "highest_NQR_line_MHz": 88.5}, "Ta8": {"Vzz_1e21_V_per_m2": -7.14, "asymmetry": 0.96, "isotope": "181Ta", "quadrupole_coupling_size_MHz": 547, "highest_NQR_line_MHz": 106}, "Ta9": {"Vzz_1e21_V_per_m2": 12.0, "asymmetry": 0.31, "isotope": "181Ta", "quadrupole_coupling_size_MHz": 917, "highest_NQR_line_MHz": 195}, "Ta10": {"Vzz_1e21_V_per_m2": 9.98, "asymmetry": 0.85, "isotope": "181Ta", "quadrupole_coupling_size_MHz": 765, "highest_NQR_line_MHz": 151}, "Ta11": {"Vzz_1e21_V_per_m2": -11.7, "asymmetry": 0.36, "isotope": "181Ta", "quadrupole_coupling_size_MHz": 894, "highest_NQR_line_MHz": 189}, "Ta12": {"Vzz_1e21_V_per_m2": -10.1, "asymmetry": 0.26, "isotope": "181Ta", "quadrupole_coupling_size_MHz": 771, "highest_NQR_line_MHz": 164}, "Ta13": {"Vzz_1e21_V_per_m2": -8.9, "asymmetry": 0.75, "isotope": "181Ta", "quadrupole_coupling_size_MHz": 683, "highest_NQR_line_MHz": 137}, "Ta14": {"Vzz_1e21_V_per_m2": 11.6, "asymmetry": 0.28, "isotope": "181Ta", "quadrupole_coupling_size_MHz": 889, "highest_NQR_line_MHz": 189}, "S1": {"Vzz_1e21_V_per_m2": 2.78, "asymmetry": 0.4, "isotope": "33S", "quadrupole_coupling_size_MHz": 4.67, "highest_NQR_line_MHz": 2.4}, "S2": {"Vzz_1e21_V_per_m2": -3.35, "asymmetry": 0.11, "isotope": "33S", "quadrupole_coupling_size_MHz": 5.62, "highest_NQR_line_MHz": 2.82}, "S3": {"Vzz_1e21_V_per_m2": 5.96, "asymmetry": 0.13, "isotope": "33S", "quadrupole_coupling_size_MHz": 10.0, "highest_NQR_line_MHz": 5.01}, "S4": {"Vzz_1e21_V_per_m2": 3.92, "asymmetry": 0.26, "isotope": "33S", "quadrupole_coupling_size_MHz": 6.57, "highest_NQR_line_MHz": 3.32}, "S5": {"Vzz_1e21_V_per_m2": 3.02, "asymmetry": 0.22, "isotope": "33S", "quadrupole_coupling_size_MHz": 5.07, "highest_NQR_line_MHz": 2.56}, "S6": {"Vzz_1e21_V_per_m2": -2.54, "asymmetry": 0.82, "isotope": "33S", "quadrupole_coupling_size_MHz": 4.27, "highest_NQR_line_MHz": 2.36}, "S7": {"Vzz_1e21_V_per_m2": 3.88, "asymmetry": 0.38, "isotope": "33S", "quadrupole_coupling_size_MHz": 6.52, "highest_NQR_line_MHz": 3.34}, "S8": {"Vzz_1e21_V_per_m2": 3.79, "asymmetry": 0.43, "isotope": "33S", "quadrupole_coupling_size_MHz": 6.36, "highest_NQR_line_MHz": 3.27}, "S9": {"Vzz_1e21_V_per_m2": 2.24, "asymmetry": 0.93, "isotope": "33S", "quadrupole_coupling_size_MHz": 3.77, "highest_NQR_line_MHz": 2.14}, "S10": {"Vzz_1e21_V_per_m2": 2.92, "asymmetry": 0.17, "isotope": "33S", "quadrupole_coupling_size_MHz": 4.91, "highest_NQR_line_MHz": 2.46}, "S11": {"Vzz_1e21_V_per_m2": -3.23, "asymmetry": 0.21, "isotope": "33S", "quadrupole_coupling_size_MHz": 5.42, "highest_NQR_line_MHz": 2.73}, "S12": {"Vzz_1e21_V_per_m2": 4.2, "asymmetry": 0.26, "isotope": "33S", "quadrupole_coupling_size_MHz": 7.04, "highest_NQR_line_MHz": 3.56}, "S13": {"Vzz_1e21_V_per_m2": -3.09, "asymmetry": 0.31, "isotope": "33S", "quadrupole_coupling_size_MHz": 5.18, "highest_NQR_line_MHz": 2.63}, "S14": {"Vzz_1e21_V_per_m2": 2.97, "asymmetry": 0.24, "isotope": "33S", "quadrupole_coupling_size_MHz": 4.99, "highest_NQR_line_MHz": 2.52}, "S15": {"Vzz_1e21_V_per_m2": 4.11, "asymmetry": 0.3, "isotope": "33S", "quadrupole_coupling_size_MHz": 6.9, "highest_NQR_line_MHz": 3.5}, "S16": {"Vzz_1e21_V_per_m2": 4.85, "asymmetry": 0.21, "isotope": "33S", "quadrupole_coupling_size_MHz": 8.14, "highest_NQR_line_MHz": 4.1}, "S17": {"Vzz_1e21_V_per_m2": -1.49, "asymmetry": 0.1, "isotope": "33S", "quadrupole_coupling_size_MHz": 2.49, "highest_NQR_line_MHz": 1.25}, "S18": {"Vzz_1e21_V_per_m2": 2.0, "asymmetry": 0.91, "isotope": "33S", "quadrupole_coupling_size_MHz": 3.35, "highest_NQR_line_MHz": 1.89}, "S19": {"Vzz_1e21_V_per_m2": 4.64, "asymmetry": 0.15, "isotope": "33S", "quadrupole_coupling_size_MHz": 7.79, "highest_NQR_line_MHz": 3.91}, "S20": {"Vzz_1e21_V_per_m2": 4.63, "asymmetry": 0.2, "isotope": "33S", "quadrupole_coupling_size_MHz": 7.77, "highest_NQR_line_MHz": 3.91}, "S21": {"Vzz_1e21_V_per_m2": -2.31, "asymmetry": 0.84, "isotope": "33S", "quadrupole_coupling_size_MHz": 3.87, "highest_NQR_line_MHz": 2.15}, "S22": {"Vzz_1e21_V_per_m2": -1.21, "asymmetry": 0.35, "isotope": "33S", "quadrupole_coupling_size_MHz": 2.03, "highest_NQR_line_MHz": 1.03}, "S23": {"Vzz_1e21_V_per_m2": 5.31, "asymmetry": 0.14, "isotope": "33S", "quadrupole_coupling_size_MHz": 8.9, "highest_NQR_line_MHz": 4.47}, "S24": {"Vzz_1e21_V_per_m2": -3.61, "asymmetry": 0.4, "isotope": "33S", "quadrupole_coupling_size_MHz": 6.06, "highest_NQR_line_MHz": 3.11}}}, "ground_state": {"method": "r²SCAN", "program": "dft", "energy_above_hull_meV_per_atom": 3, "magnetic_order": "none"}, "notes_on_the_results": {"notes": ["At Ta1, Ta2, Ta3, Ta4, Ta5, Ta6, Ta7, Ta8, Ta9, Ta10, Ta11, Ta12, Ta13, Ta14, S1, S2, S3, S4, S5, S6, S7, S8, S9, S10, S11, S12, S13, S14, S15, S16, S17, S18, S19, S20, S21, S22, S23 and S24, a coarser mesh of k-points may change the gradient by up to a quarter, or by 0.04 × 10²¹ V/m² where it is small.", "Where the asymmetry is near 1, Vzz's sign and axis say little.", "The remaining notes are on the crystal's structure and ground state.", "The ground state's bands, in r²SCAN, touch or overlap only slightly, and that functional can close a real gap."]}, "run_times": {"this_property": ["r²SCAN single point with electric field gradients, 2 runs (41 atoms): 82 s (90 k-points) and 2.7 min (140 k-points) on 16 vCPUs (AMD EPYC)."]}}